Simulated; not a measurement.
{"formula": "LaGaOS2", "space_group": "Pbcm", "property": "Seebeck coefficient against doping and temperature", "of": {"carriers": "holes"}, "method": {"name": "Boltzmann equation at a constant relaxation time, on HSE06's bands with spin–orbit coupling, as our own script fitted them to its levels and r²SCAN's", "program": "The DFT code and BoltzTraP2 26.3.1", "known_error": "In our only tests with gaps over 1 eV in r²SCAN, on three oxides and TiCoSb, whose gaps reach 2.2 eV, it fell short of all 14 measured coefficients, typically by a third. Our checks add no k-points between the lines that a note describes, so a value can occasionally be off by several times what they show, above all where many bands cross near an edge, as in a supercell."}, "notes": ["Each mass is that of one parabolic band with as many holes and the same conductivity or Seebeck coefficient.", "The values without an axis are for grains of all orientations side by side.", "While one sign of carrier conducts, the coefficient depends on how the relaxation time changes with energy, and not on its length. The second set of values has scattering in proportion to the density of states, which in doped crystals missed measurements by more, nearly always falling short, and sometimes had the wrong sign.", "The highest power factor is sought among the dopings of 10¹⁷ to 10²¹ per cm³ that give the coefficient the carriers' own sign, and leave the Fermi level within 0.5 eV of the gap.", "Doping only moves the Fermi level in the static crystal's bands, which is crude at 10²¹ per cm³. Phonon drag and polarons are left out, and whether the crystal can be so doped or so heated isn't calculated.", "The remaining notes are on the crystal's structure and ground state.", "A real form can lie above another if it is made at high pressure or temperature. DFT can also misrank two forms, as r²SCAN puts rutile above anatase, and hcp Co above bcc.", "The gap in r²SCAN is typically 20 to 30% too narrow, by our tests."], "structure": {"cell": {"a": 5.791, "b": 11.51, "c": 5.574}, "sites": [["La", "4d", 0.1501, 0.1075, 0.25], ["Ga", "4d", 0.4815, 0.8351, 0.25], ["O", "4c", 0.3758, 0.25, 0], ["S", "4d", 0.0999, 0.8452, 0.25], ["S", "4d", 0.3427, 0.5096, 0.25]], "relaxed_in": "r²SCAN", "starting_structure": "a calculated one from the Materials Project"}, "values": {"net_doping_per_cm3": [1e+18, 1e+19, 1e+20, 1e+21], "seebeck_coefficient_microvolt_per_K": {"300 K": [621, 423, 225, 52], "600 K": [682, 484, 285, 98], "900 K": [719, 521, 323, 131]}, "seebeck_coefficient_with_scattering_by_density_of_states_microvolt_per_K": {"300 K": [604, 406, 211, 36], "600 K": [661, 462, 264, 63], "900 K": [689, 491, 292, 92]}, "seebeck_coefficient_by_axis_microvolt_per_K": {"a": {"300 K": [620, 422, 228, 76], "600 K": [715, 517, 321, 153], "900 K": [780, 581, 384, 200]}, "b": {"300 K": [603, 404, 209, 46], "600 K": [667, 468, 271, 85], "900 K": [703, 505, 307, 115]}, "c": {"300 K": [634, 436, 235, 53], "600 K": [688, 489, 290, 97], "900 K": [721, 523, 324, 130]}}, "conductivity_over_relaxation_time_1e18_per_ohm_m_s": {"300 K": [0.02, 0.2, 2.0, 20], "600 K": [0.02, 0.2, 2.0, 19], "900 K": [0.019, 0.19, 1.8, 17]}, "conductivity_over_relaxation_time_by_axis_1e18_per_ohm_m_s": {"a": {"300 K": [0.0027, 0.027, 0.27, 3.3], "600 K": [0.0031, 0.031, 0.31, 3.8], "900 K": [0.0035, 0.035, 0.36, 4.1]}, "b": {"300 K": [0.023, 0.23, 2.2, 19], "600 K": [0.02, 0.2, 2.0, 17], "900 K": [0.018, 0.18, 1.7, 14]}, "c": {"300 K": [0.033, 0.34, 3.5, 39], "600 K": [0.037, 0.37, 3.7, 36], "900 K": [0.035, 0.35, 3.4, 32]}}, "fermi_level_below_the_valence_band_top_eV": {"300 K": [-0.12, -0.06, 0.0, 0.15], "600 K": [-0.29, -0.17, -0.05, 0.14], "900 K": [-0.48, -0.3, -0.12, 0.11]}, "conductivity_mass_in_electron_masses": {"300 K": [1.4, 1.4, 1.4, 1.4], "600 K": [1.4, 1.4, 1.4, 1.5], "900 K": [1.5, 1.5, 1.5, 1.7]}, "seebeck_mass_in_electron_masses": {"300 K": [2.7, 2.7, 2.6, 1.7], "600 K": [2.2, 2.1, 2.1, 1.7], "900 K": [1.9, 1.9, 1.9, 1.7]}, "highest_power_factor_over_relaxation_time_1e10_W_per_m_K2_s": {"300 K": 11, "600 K": 22, "900 K": 31}, "doping_at_that_power_factor_per_cm3": {"300 K": 2e+20, "600 K": 4e+20, "900 K": 6e+20}, "seebeck_coefficient_at_that_power_factor_microvolt_per_K": {"300 K": 163, "600 K": 168, "900 K": 174}, "gap_of_these_bands_eV": 3.04}, "ground_state": {"method": "r²SCAN", "program": "dft", "energy_above_hull_meV_per_atom": 13, "magnetic_order": "none"}, "notes_on_the_results": {"notes": ["The bands are r²SCAN's, corrected by a fit to HSE06's own levels at 47 k-points. Near the edges the fit misses a point that is left out of it by about 16 meV, on average.", "The bands have a gap of 3.04 eV, against a gap of 2.34 eV in r²SCAN with spin–orbit coupling. HSE06 places f bands only roughly, so these results would be unreliable if the narrow f bands of La lay near a band edge, which this calculation doesn't tell.", "Within 0.3 eV of their top, the valence bands have maxima at the zone-boundary point k = (0.5, 0, 0) (one valley), at a point near k = (0, 0.06, 0.44) (2 valleys, 0.21 eV lower), at the zone-boundary point k = (0, 0, 0.5) (one valley, 0.24 eV lower) and at the zone-boundary point k = (0, 0.5, 0.5) (one valley, 0.25 eV lower). Here k is in the reciprocal axes of the conventional cell. Valleys with a barrier of under 15 meV between them count as one. Where two bands cross, the interpolation can make the crossing look like a valley.", "The sums count the calculated bands' states within 1.2 eV of the band edges, with BoltzTraP2's limit on the Fermi function's argument (fd._FD_XMAX) set to 60. For the second set, our script finds the mean squared velocity at each energy in bins of 0.005 meV, on up to eight randomly shifted k-meshes.", "BoltzTraP2 interpolated the bands from 729 k-points that symmetry leaves distinct, and misses further points near the edges by about 1 meV. The crystal's lattice planes lie up to 11.5 Å apart, so each k-point near a band edge was put on a line of 16 across the zone, at right angles to those planes. As a check, the sums were repeated with lines of half as many, and with a Fourier series that is smoother from one line to the next, each time with other random shifts. That changes the given tables of Seebeck coefficients and conductivities by 3% or less, with a coefficient's size taken as at least 86 μV/K and at most 500.", "The remaining notes are on the crystal's structure and ground state.", "The crystal lies 13 meV per atom above another structure of this formula, one built by analogy with a form of LaGaOSe₂, in space group Pca2_1."]}, "run_times": {"this_property": ["r²SCAN+SOC single point with band energies, 13 runs (20 atoms, 24 k-points): from 15 s (bands at 4 k-points) to 5.0 min (bands at 79 k-points) on 16 vCPUs, summing to 25 min.", "Gaussian-process model of a hybrid's correction to the bands, 4 runs: 2 to 3 s each on 4 vCPUs (Intel Xeon), summing to 9 s.", "HSE06+SOC single point with band energies, 3 runs (20 atoms, 8 k-points, light settings): from 5.0 min to 5.9 min (both of those: bands at 12 k-points) on 16 vCPUs (AMD EPYC), summing to 16 min.", "BoltzTraP2, band interpolation and Boltzmann transport, 3 runs (20 atoms, 13 bands): from 17 s (387 irreducible k-points) to 27 s (729 irreducible k-points) on 4 vCPUs (Intel Xeon), summing to 67 s.", "BoltzTraP2, band interpolation and search for valleys (20 atoms, 13 bands, 181 irreducible k-points): 3 s on 4 vCPUs (Intel Xeon).", "Together these used 11 vCPU-hours."]}}